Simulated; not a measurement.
{"formula": "Sr2Ir4ZnSb3", "space_group": "P-4m2", "property": "orbital make-up of the electronic states", "method": {"name": "r²SCAN, with Löwdin's projections of the states", "program": "our DFT code", "known_error": "In our tests on 61 crystals, our DFT code and VASP agreed within 0.05 eV on a centre and 1 point on a share nine times in ten, but another choice of orbitals often changes a share by 10 to 60% of itself, and typically moves a centre by 0.1 eV, or by 0.3 for an early metal's d and 0.7 for a metal's p."}, "notes": ["Our DFT code projects the states on free atoms' orbitals, made orthogonal by Löwdin's method, and our own script averages over energy, so counts and shares are approximate.", "A shell's centre is the mean energy of the middle 80% of its filled states, over all its element's atoms, and its marks are the means around their 10% and 90% points. Its count includes its share of the bonds, so a formally empty shell has one too.", "In our tests against measurement (in arXiv:1505.05245 and arXiv:2007.11150), r²SCAN put the d states of Zn and Cd 1.6 to 3.2 eV too high.", "Energies are from the Fermi level, and states are counted down to −12 eV, or −17 for Zn 3d, Sb 5s and Sb 5p. A shell may have gaps between its marks, so its centre is a mean and needn't be a level. Weight in a distant band can pull a mark far out, and the centre too.", "Densities of states are of both spins, and are converged to about 5%, except beside narrow peaks and in dips. Those at the Fermi level are averaged over about 0.1 eV, so beside a steep edge they take in its tail.", "The rest of the states lies in shells that aren't named, such as most elements' outer s, or in no orbital, as between the atoms. Most metals' empty p shells aren't projected on, so their neighbours' counts and shares take in part of that weight.", "The empty d shell of Sr is projected on for the shares, and not for the counts.", "The d shell of Sr is wide enough to take in part of the neighbours' states, so its weight at the Fermi level can be too high.", "These states are calculated without spin–orbit coupling, which would split Ir 5d and Sb 5p."], "structure": {"cell": {"a": 4.403, "c": 10.893}, "sites": [["Sr", "2g", 0, 0.5, 0.2575], ["Ir", "1a", 0, 0, 0], ["Ir", "1b", 0.5, 0.5, 0], ["Ir", "2g", 0, 0.5, 0.627], ["Zn", "1c", 0.5, 0.5, 0.5], ["Sb", "1d", 0, 0, 0.5], ["Sb", "2g", 0, 0.5, 0.8645]], "relaxed_in": "r²SCAN", "starting_structure": "a calculated one from the Alexandria database"}, "values": {"filled_shells": {"Ir 5d": {"electrons_per_atom": 8.4, "centre_eV": -2.73, "lower_mark_eV": -5.0, "upper_mark_eV": -1.2}, "Zn 3d": {"electrons_per_atom": 10.0, "centre_eV": -7.24, "lower_mark_eV": -7.4, "upper_mark_eV": -6.8}, "Sb 5s": {"electrons_per_atom": 1.6, "centre_eV": -10.5, "lower_mark_eV": -11.4, "upper_mark_eV": -5.2}, "Sb 5p": {"electrons_per_atom": 3.6, "centre_eV": -4.3, "lower_mark_eV": -6.3, "upper_mark_eV": -1.0}}, "states_at_the_fermi_level_per_eV_per_atom": 0.57, "mean_states_per_eV_per_atom_in_ranges_from_the_fermi_level": {"−1.5 to 0 eV": 0.5, "−0.3 to 0 eV": 0.51, "0 to 0.3 eV": 0.42, "0 to 1.5 eV": 0.47}, "shares_at_the_fermi_level_percent": {"Ir 5d": 44, "Sb 5p": 27, "Sr 4d": 17, "Sb 5s": 1, "the rest": 11}, "states_at_the_fermi_level_per_eV_per_atom_of_its_element": {"Sr 4d": 0.48, "Ir 5d": 0.63, "Zn 3d": 0.012, "Sb 5s": 0.024, "Sb 5p": 0.52}}, "ground_state": {"method": "r²SCAN", "program": "our DFT code", "energy_above_hull_meV_per_atom": 27, "magnetic_order": "none"}, "notes_on_the_results": {"notes": ["Within 1.5 eV of the Fermi level the density of states, per eV and atom and averaged over about 0.1 eV, is highest (0.88) at the lower end of that range. Within 1.5 eV of the Fermi level it is lowest (0.29) at the upper end of that range."]}, "run_times": {"this_property": ["Our DFT code, r²SCAN single point with density of states, 2 runs (10 atoms, 256 k-points, 1,350-point k-mesh for the density of states): 35 to 36 s each on 16 vCPUs (AMD EPYC).", "Of these, the runs added for the analysis of the shells (methods run: r²SCAN) used 9.6 vCPU-minutes.", "Of these, the runs added for the analysis of the Fermi level (methods run: r²SCAN) used 9.3 vCPU-minutes.", "A calculation may also rest on runs that weren't added for it."]}}